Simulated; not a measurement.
{"formula": "C9H8MnO8", "space_group": "P-1", "property": "magnetic ground state among collinear orders", "method": {"name": "r²SCAN+rVV10", "program": "dft", "known_error": "On insulators without a U in our tests, it told rightly whether a magnet has a net moment or is an antiferromagnet in 124 of 135, missed measured ordered moments by 0.4 μB on average, and gave an order to 9 of 22 that really have none. Its competing phases and elements may have used one too. Put on one zero, their energies agreed within 0.13 meV per atom in nine of ten, but about one magnetic run in fifty ended in another state."}, "notes": ["The moments are spins alone, and a site's is that within a sphere whose radius is about 0.4 of its atom's shortest bond.", "Without a U, the gap in r²SCAN+rVV10 of a compound with moments on an open d shell can be several times too narrow."], "caution": "Some of these results are doubtful; see the notes after them.", "structure": {"cell": {"a": 6.254, "b": 7.275, "c": 10.69, "alpha": 91.67, "beta": 99.17, "gamma": 100.49}, "sites": [["Mn", "2i", 0.2344, 0.377, 0.4189], ["H", "2i", 0.1861, 0.5522, 0.9008], ["H", "2i", 0.2577, 0.8928, 0.9556], ["H", "2i", 0.2553, 0.9584, 0.3203], ["H", "2i", 0.3288, 0.7382, 0.2031], ["H", "2i", 0.3488, 0.1201, 0.1419], ["H", "2i", 0.3366, 0.7137, 0.5768], ["H", "2i", 0.3995, 0.7508, 0.442], ["H", "2i", 0.5103, 0.969, 0.3186], ["C", "2i", 0.106, 0.3569, 0.6796], ["C", "2i", 0.1185, 0.9488, 0.7149], ["C", "2i", 0.1585, 0.2837, 0.8079], ["C", "2i", 0.1774, 0.0964, 0.8227], ["C", "2i", 0.2018, 0.408, 0.9139], ["C", "2i", 0.2442, 0.0379, 0.9435], ["C", "2i", 0.2706, 0.3498, 0.0342], ["C", "2i", 0.2928, 0.1638, 0.0484], ["C", "2i", 0.3242, 0.4831, 0.1464], ["O", "2i", 0.0193, 0.5, 0.6722], ["O", "2i", 0.0857, 0.1083, 0.3252], ["O", "2i", 0.1583, 0.2714, 0.5881], ["O", "2i", 0.2704, 0.8821, 0.679], ["O", "2i", 0.2987, 0.6537, 0.122], ["O", "2i", 0.3688, 0.8791, 0.3199], ["O", "2i", 0.3896, 0.4369, 0.2542], ["O", "2i", 0.4105, 0.6634, 0.5122]], "relaxed_in": "r²SCAN+rVV10", "starting_structure": "a measured one from the Crystallography Open Database"}, "values": {"magnetic_order": "antiferromagnetic", "kind_of_order_is_decided_in_this_method": true, "net_moment_μB_per_formula_unit": 0.0, "site_moments_μB": {"Mn": [4.14, -4.14]}, "list_of_orders": [{"order": "the ground state's order (spins opposed in all of the Mn–Mn pairs at 3.61 Å, all at 4.26 Å, all at 6.17 Å and all at 9.30 Å)", "energy_meV_per_magnetic_atom": -3.5}, {"order": "spins opposed in all of the Mn–Mn pairs at 3.61 Å, all at 4.26 Å, none at 6.17 Å and none at 9.30 Å", "energy_meV_per_magnetic_atom": -3.4}, {"order": "spins opposed in all of the Mn–Mn pairs at 3.61 Å, all at 4.26 Å, all at 6.17 Å and none at 9.30 Å", "energy_meV_per_magnetic_atom": -3.2}, {"order": "spins opposed in all of the Mn–Mn pairs at 3.61 Å, all at 4.26 Å, none at 6.17 Å and all at 9.30 Å", "energy_meV_per_magnetic_atom": -3.1}, {"order": "parallel spins", "energy_meV_per_magnetic_atom": 0}]}, "ground_state": {"method": "r²SCAN+rVV10", "program": "dft", "energy_above_hull_meV_per_atom": 119}, "notes_on_the_results": {"notes": ["By their coarse meshes of k-points, the list's energies can be several meV off.", "Spins are opposed in all of the Mn–Mn pairs at 3.61 Å and in all at 4.26 Å. The spins form alternating (100) layers, 2.8 to 3.2 Å apart.", "This is the lowest state found from 16 collinear starts. The list's distances and energies, per Mn, are from rougher runs with fewer k-points, on the structure relaxed from parallel spins. With the two compared states relaxed and with the full k-points, this state lies 3.6 meV per Mn below parallel spins. The list leaves out further states, from −2.8 up."]}}